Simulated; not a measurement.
{"formula": "TiW7", "space_group": "R-3m", "property": "optical response and colour of a metal", "method": {"name": "r²SCAN", "program": "dft", "known_error": "In our tests on 21 metals, its reflectance near 633 nm missed the measured one by 4 percentage points in the median, but by 19 to 28 in copper, TiN and AuAl₂, and in an earlier test by 38 in VN."}, "notes": ["The spectrum is that of independent particles, without local fields or spin–orbit coupling. The free electrons' damping isn't calculated, but taken as 0.1 eV. The transitions between bands are smeared by 0.1 eV, and their lifetimes, which would smooth peaks and dips, are left out.", "A reflectance is a flat surface's at normal incidence, and the colour is that of its mirror reflection in daylight. They and ε are means over polarisations. The film is free-standing and has that mean ε, and the sunlight is AM1.5G. The sphere is far smaller than the wavelength, and a value for a range is a mean over photon energy.", "The lowest plasmon is taken as the first energy at which ε₁ rises through zero with an ε₂ under 2, or under 5 if that zero is sharp. The strongest peak of energy loss can lie far higher. Over 8 eV ε₁ often grazes zero, so the plasmon can be many eV wide, and another zero could have counted. Its energy hasn't been tested against measurement."], "structure": {"cell": {"a": 8.949, "c": 10.964}, "sites": [["Ti", "6c", 0, 0, 0.1259], ["W", "6c", 0, 0, 0.3763], ["W", "18h", 0.1662, 0.8338, 0.7084], ["W", "18h", 0.1668, 0.8332, 0.2087]], "relaxed_in": "r²SCAN", "starting_structure": "a calculated one from the Alexandria database"}, "values": {"unscreened_plasma_energy_of_free_electrons_eV": 5.57, "least_unscreened_plasma_energy_over_polarisations_eV": 5.49, "polarisation_of_plasmon_and_onset": "none, as they are those of the mean ε", "lowest_plasmon_eV": 10.39, "interband_onset_eV": null, "reflectance_percent": {"450 nm": 52, "550 nm": 55, "633 nm": 59, "650 nm": 60}, "permittivity_at_633_nm": {"ε1": -2.6, "ε2": 25}, "interband_ε2": {"0.5 eV": 71, "0.75 eV": 41, "1 eV": 33, "1.25 eV": 35, "1.5 eV": 35, "2 eV": 24, "3 eV": 19, "5 eV": 20}, "plasmonic_quality_−ε1/ε2_at_633_nm": 0.1, "colour_CIELAB": {"L*": 79, "a*": 2, "b*": 3, "C*": 4}, "sunlight_absorbed_by_an_opaque_piece_percent": 37, "daylight_through_a_10_nm_film_percent": 19, "width_of_hyperbolic_range_eV": 0.0, "absorption_of_a_small_sphere_in_water_um2_per_um3": {"400 to 700 nm": 12, "700 to 1350 nm": 4.1}, "mean_interband_ε2_from_800_to_2500_nm": 39}, "ground_state": {"method": "r²SCAN", "program": "dft", "energy_above_hull_meV_per_atom": 3, "magnetic_order": "none"}, "notes_on_the_results": {"notes": ["The free electrons' plasma energy is 5.57 eV (5.5 across c and 5.7 along c). The mean ε₁ first rises through zero at 2.21 eV, but with an ε₂ of 22 that is too damped to count as a plasmon. The lowest zero that is sharp, or has little loss, is the plasmon at 10.39 eV.", "Up to 8 eV, the mean ε₂ of the transitions between bands has a local peak of 24 at 5.5 eV. It is already over 1 at 0.3 eV, the lowest energy that is looked at, so no onset is given. A clear window, in which it stays under 1 just above the plasmon, is looked for only where the plasmon lies under 5 eV.", "The absorption of a small sphere of it in water has no strong, clear peak between 0.5 and 5 eV, but rises to 26 μm² per μm³ by 5 eV. The sphere's plasmon needs ε₁ near −3.5 and a small ε₂.", "From 5.23 eV to 5.29 eV, ε₁ is negative for one polarisation and positive for another. But to count as hyperbolic it has to be larger in size than ε₂ in both, and no such range is 0.05 eV wide. Within that stretch it comes nearest at 5.26 eV, where ε is 0.39 + 22i across c and −0.28 + 22i along c."]}, "run_times": {"this_property": ["r²SCAN single point with independent-particle optics (16 atoms, 256 k-points, 157 empty bands): 88 min on 16 vCPUs (AMD EPYC)."]}}